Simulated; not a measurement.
{"formula": "GeSe", "space_group": "Pnma", "property": "the band gap in LAK, TASK, mTASK or HLE17, semilocal stand-ins for a hybrid", "method": {"name": "a meta-GGA made for gaps, starting from the crystal as relaxed in r²SCAN+rVV10", "program": "VASP 6.6.1", "settings": {"functional": "LAK"}, "run_in": "LAK", "in_general": "Each meta-GGA is self-consistent on the ground state's structure and magnetic order, without spin–orbit coupling. In our tests against measured gaps, mean errors for s–p semiconductors and wide-gap insulators were: TASK +0.1 and −0.5 eV, mTASK +0.4 and +0.5, LAK −0.2 and −2.4, HLE17 −0.3 and −1.7, and r²SCAN −0.6 and −2.5. All were low for oxides with empty d shells, and TASK averaged −0.7 in oxides and fluorides. VASP gives the levels, and our own scripts find the band edges. Any check in GPAW calls Libxc through a wrapper of our own for LAK and HLE17, and makes some of its PAW files afresh."}, "values": {"band_gap_in_LAK_in_eV": 1.19, "excess_of_the_least_direct_gap_over_the_band_gap_in_LAK_in_eV": 0}, "structure": {"cell": {"a": 10.957, "b": 3.798, "c": 4.547}, "sites": [["Ge", "4c", 0.1242, 0.25, 0.1164], ["Se", "4c", 0.3518, 0.25, 0.9896]], "relaxed_in": "r²SCAN+rVV10", "starting_structure": "a measured one from the Crystallography Open Database"}, "notes_on_the_results": {"notes": ["Band gap in LAK, by VASP, on the structure that r²SCAN+rVV10 gave: 1.19 eV, direct, at Γ.", "Band gap in r²SCAN+rVV10 itself, by our DFT code in the ground state: 1.03 eV, direct, at Γ."]}, "run_times": {"this_calculation": ["VASP, LAK ground state and band-edge search (8 atoms, 60 k-points): 2.9 min on 16 vCPUs (Intel Xeon)."]}}